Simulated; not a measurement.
{"formula": "C10H10Cl4MnN2", "space_group": "C2/c", "property": "magnetic ground state among collinear orders", "method": {"name": "r²SCAN+rVV10", "program": "dft", "known_error": "On insulators without a U in our tests, it told rightly whether a magnet has a net moment or is an antiferromagnet in 124 of 135, missed measured ordered moments by 0.4 μB on average, and gave an order to 9 of 22 that really have none. Its competing phases and elements may have used one too. Put on one zero, their energies agreed within 0.13 meV per atom in nine of ten, but about one magnetic run in fifty ended in another state."}, "notes": ["The moments are spins alone, and a site's is that within a sphere whose radius is about 0.4 of its atom's shortest bond.", "A label such as Cl2 counts that element's sites, in the structure's order.", "Without a U, the gap in r²SCAN+rVV10 of a compound with moments on an open d shell can be several times too narrow."], "caution": "Some of these results are doubtful; see the notes after them.", "structure": {"cell": {"a": 15.368, "b": 12.605, "c": 6.797, "beta": 114.12}, "sites": [["N", "8f", 0.2316, 0.0842, 0.1419], ["H", "8f", 0.0501, 0.2485, 0.9069], ["H", "8f", 0.0754, 0.0899, 0.3258], ["H", "8f", 0.2165, 0.2437, 0.1862], ["H", "8f", 0.1994, 0.4132, 0.7415], ["H", "8f", 0.2422, 0.0769, 0.6005], ["Mn", "4e", 0, 0.419, 0.25], ["C", "8f", 0.0487, 0.0801, 0.835], ["C", "8f", 0.0891, 0.1747, 0.9395], ["C", "8f", 0.1028, 0.0132, 0.3958], ["C", "8f", 0.1812, 0.1744, 0.0949], ["C", "8f", 0.1952, 0.0088, 0.5488], ["Cl", "8f", 0.0998, 0.4394, 0.0233], ["Cl", "8f", 0.1115, 0.2831, 0.4825]], "relaxed_in": "r²SCAN+rVV10", "starting_structure": "a measured one from the Crystallography Open Database"}, "values": {"magnetic_order": "antiferromagnetic", "kind_of_order_is_decided_in_this_method": false, "net_moment_μB_per_formula_unit": 0.0, "site_moments_μB": {"Mn": [4.42, -4.42], "Cl2": [0.03, -0.03]}, "list_of_orders": [{"order": "the ground state's order (spins opposed in all of the Mn–Mn pairs at 3.96 Å and all at 8.21 Å)", "energy_meV_per_magnetic_atom": -0.6}, {"order": "spins opposed in all of the Mn–Mn pairs at 3.96 Å and half at 8.21 Å", "energy_meV_per_magnetic_atom": -0.6}, {"order": "spins opposed in all of the Mn–Mn pairs at 3.96 Å and none at 8.21 Å", "energy_meV_per_magnetic_atom": -0.6}, {"order": "spins opposed in half of the Mn–Mn pairs at 3.96 Å and all at 8.21 Å", "energy_meV_per_magnetic_atom": -0.4}, {"order": "parallel spins", "energy_meV_per_magnetic_atom": 0}]}, "ground_state": {"method": "r²SCAN+rVV10", "program": "dft", "energy_above_hull_meV_per_atom": 181}, "notes_on_the_results": {"notes": ["By their coarse meshes of k-points, the list's energies can be several meV off.", "The lowest orders that were compared lie within 1 meV per magnetic atom of each other, so in this method the crystal would order only below about 10 K, if at all, unless other pairs of spins couple more strongly.", "The magnetic order is undecided, since the lowest states are too close to rank with confidence. One of them has a net moment of 5.0 μB per formula unit, and the values are for another. Spins are opposed in all of the Mn–Mn pairs at 3.97 Å. The spins form alternating (001) layers, 3.1 Å apart.", "This is the lowest state found from nine collinear starts. The list's distances and energies, per Mn, are from rougher runs with fewer k-points, on the structure relaxed from parallel spins. With the two compared states relaxed and with the full k-points, this state lies 0.7 meV per Mn below parallel spins. The gap depends on the order: in r²SCAN+rVV10 and on the same k-points, another state, with a net moment of 5.0 μB per formula unit, has a gap that is 0.06 eV narrower. The list leaves out further states, from −0.4 up."]}}